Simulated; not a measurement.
{"formula": "KNiF3", "space_group": "Pm-3m", "property": "the elastic constants, and the bulk, shear and Young's moduli, in a hybrid", "method": {"name": "small strains in a hybrid, starting from the crystal as relaxed in r²SCAN0", "program": "dft", "run_in": "r²SCAN0", "as_run": ["The DFT code strained the relaxed crystal in r²SCAN0. Its stresses aren't corrected for its coarse k-mesh, since we make no such correction for a magnetic insulator."], "in_general": "The crystal is strained slightly along each independent direction, in the hybrid that relaxed it and its own magnetic order. Each cell's atoms are relaxed on a coarse k-mesh, and r²SCAN's change of stress on a fine one corrects for that, except in a magnetic or correlated insulator, or where a strain nearly closes r²SCAN's gap. The moduli are Hill's means at 0 K. The DFT code relaxes the crystal and each strained cell's atoms, and gives the stresses. Our own scripts combine them and fit the constants."}, "notes": ["The DFT code strained the relaxed crystal in r²SCAN0. Its stresses aren't corrected for its coarse k-mesh, since we make no such correction for a magnetic insulator."], "structure": {"cell": {"a": 3.984}, "sites": [["K", "1a", 0, 0, 0], ["Ni", "1b", 0.5, 0.5, 0.5], ["F", "3c", 0, 0.5, 0.5]], "relaxed_in": "r²SCAN0", "starting_structure": "a measured one from the Crystallography Open Database"}, "values": {"bulk_modulus_in_GPa": 93, "shear_modulus_in_GPa": 49, "Young's_modulus_in_GPa": 126}, "notes_on_the_results": {"notes": ["Elastic constants in GPa (atoms relaxed under strains of about 1%): C₁₁ = 178, C₁₂ = 49.8, C₄₄ = 41.4.", "A polycrystal, by Hill's mean: bulk modulus 92.6 GPa, shear modulus 49.4 GPa, Young's modulus 126 GPa, Poisson's ratio 0.27."]}, "run_times": {"this_calculation": ["r²SCAN0 relaxation in a fixed cell for the elastic constants, 3 runs (10 atoms, 3×3×3 k-mesh, spin-polarised, 1 step): 12 to 15 s each on 16 vCPUs, summing to 40 s."]}}